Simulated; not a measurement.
{"formula": "Ag2Ti4O9", "space_group": "C2/m", "property": "point defect", "of": {"defect": "Nb on Ti's site", "site": ["Ti", "4i", 0.3853, 0, 0.1445]}, "method": {"name": "r²SCAN supercell at one k-point, searched from several starting structures in PBEsol, relaxed in VASP, given its energies by single points in our DFT code, corrected for its size, and set against HSE06's band edges", "program": "VASP 6.6.1 for the supercells' structures, with our DFT code for their energies, our DFT code for the band edges and the permittivity, and pydefect 0.10.1 for the correction", "known_error": "Twenty donors' levels were 0.15 eV from measured ones on average, but the seven deeper than 0.1 eV were 0.4 off and the worst 1.4; formation energies were 0.5 eV off for Schottky and Frenkel pairs, nearly all in halides, and a like calculation of neutral oxygen vacancies was 0.8 eV off. All those tests but the oxygen vacancies' had VASP's energies for the supercells, and not our DFT code's. The cells weren't relaxed again in our DFT code, which would usually change the energies only slightly. A capture's relaxation and emission peak are more sensitive to that."}, "notes": ["Where Nb has a partly filled d or f shell, its levels are less sure, since r²SCAN misplaces such a shell.", "Only the nearest neighbours are listed, so longer bonds may be left out. In such a compound of Ti, HSE06's gap may be too wide as well as too narrow, and the levels' depths err with it. The edges' error also passes into the formation energies of charged states, and of those with a shallow or localised carrier.", "The remaining notes are on the crystal's structure and ground state.", "r²SCAN puts Cu's and Ag's filled d levels too high, so such a compound's gap is typically 0.8 to 1.5 eV too narrow, and can close."], "caution": "Some of these results are doubtful; see the notes after them.", "values": {"host_band_gap_eV": 3.17, "stable_charges": [1, 0], "further_charges_may_be_stable": true, "transition_levels": [{"charges": "+1/0", "above_valence_band_eV": 2.75, "below_conduction_band_eV": 0.42, "kind": "electron localised at the defect"}], "formation_energy_with_fermi_level_at_valence_band_top_eV": {"+1": -0.89, "0": 1.86}, "formation_energy_with_fermi_level_in_mid_gap_eV": 0.69, "growth_for_these_energies": {"chemical_potentials_from_elements_at_0_K_eV": {"Nb": -9.49, "Ti": -9.37}, "in_equilibrium_with": ["the phases into which the crystal would decompose, in its place", "solid TiO₂ from the Materials Project", "solid Ag₃O from the Materials Project", "solid AgNbO₃ (structure by analogy)"]}, "unpaired_electrons": {"+1": 0, "0": 1}, "capture_of_a_carrier": {"charge_before": 0, "captures": "hole", "zero_phonon_line_eV": 2.75, "relaxation_energy_eV": 0.64, "mean_phonon_energy_meV": 79, "huang_rhys_factor": 8.0, "classical_barrier_to_nonradiative_capture_eV": 1.76, "emission_peak_if_radiative_eV": 2.11, "emission_width_at_300_K_eV": 0.55}}, "structure": {"cell": {"a": 17.57, "b": 3.721, "c": 12.132, "beta": 110.14}, "sites": [["Ag", "4i", 0.0187, 0, 0.3801], ["Ag", "4i", 0.0597, 0, 0.1585], ["Ti", "4i", 0.2564, 0, 0.8363], ["Ti", "4i", 0.3017, 0, 0.6086], ["Ti", "4i", 0.3454, 0, 0.3821], ["Ti", "4i", 0.3853, 0, 0.1445], ["O", "4i", 0.1439, 0, 0.8436], ["O", "4i", 0.1873, 0, 0.6332], ["O", "4i", 0.229, 0, 0.4209], ["O", "4i", 0.2709, 0, 0.2057], ["O", "4i", 0.3188, 0, 0.9817], ["O", "4i", 0.3437, 0, 0.7665], ["O", "4i", 0.3881, 0, 0.5509], ["O", "4i", 0.4306, 0, 0.3354], ["O", "4i", 0.4813, 0, 0.1366]], "relaxed_in": "r²SCAN", "starting_structure": "a calculated one from the Materials Cloud three-dimensional crystals database, as copied in the data set Massive Atomic Diversity"}, "ground_state": {"method": "r²SCAN", "program": "our DFT code", "energy_above_hull_meV_per_atom": 20, "magnetic_order": "none"}, "notes_on_the_results": {"notes": ["Charges from +1 to −1 were calculated, in a supercell of 90 atoms whose images lie 10.4 Å apart. There, at one mean-value k-point, away from Γ, VASP relaxed ten defect structures with PBEsol, and then, with r²SCAN, the best at each charge that the defect held. A relaxation stops, often at its first step in the second functional, once it is predicted to gain under 4 meV more in the first or 8 meV in the second, and that gain is counted. One that runs out of steps may have up to 50 meV left. The size correction (after Kumagai and Oba) uses a static permittivity of 14 to 24 by axis. Of three sites it is on the one that is lowest at a charge of +1, by 0.69 and 0.74 eV in PBEsol. Its other charges were started only there, and on another site its levels may differ. Of the four sites that Ti has, only three were calculated.", "Aligned by the mean electrostatic potential, HSE06's valence-band top lies 0.68 eV below r²SCAN's, and its conduction-band bottom 0.56 eV above r²SCAN's, whose gap is 1.93 eV with the supercell's settings. Unless it is said below, a deep level stays put while those edges move, so its depth changes by that edge's shift.", "The formation energies and levels are from single points in our DFT code with r²SCAN, at the same k-point, on the structures that VASP relaxed: the perfect cell's and the defect's at a charge of +1, and also as the trapped electron distorts it. The elements' energies are our DFT code's too, as the chemical potentials are. The structures, the spins, the orbitals that decide which states count and the relaxation that follows a capture are VASP's. So are r²SCAN's own gap and band edges above, and the energy by which the perfect crystal traps a carrier, which therefore compares only roughly with the energies here.", "At the level (+1/0) the electron is localised on a single Ti (one with 6 O neighbours). Its energy is taken from the orbital that it fills, in the distorted cell with that orbital empty, since r²SCAN would spread it out, and moves with the conduction-band bottom from r²SCAN to HSE06. It isn't known whether the defect can turn negative, since no starting structure put a second electron into the first one's distortion.", "At a charge of +1, it has 5 O at 1.81 to 2.17 Å, where Ti had 5 O at 1.72 to 2.17 Å. At a charge of 0 the defect has the localised electron. 77% of its orbital is on one Ti, with 6% on another Ti nearby. The first Ti's 6 bonds to O, of 1.81 to 2.21 Å, change by between −0.01 and +0.13 Å.", "By these energies the crystal can't form from O₂ at 1000 K and 1 bar (−1.10 eV for O), so, of the growths that its competing phases allow, the one that needs the least of that gas is taken, whether or not it is the best. These energies put the crystal 20 meV per atom above its competing phases of other formulas, which is within the functional's error, so it is taken as level with them, which narrows the chemical potentials' range or fixes them.", "At a charge of 0 the defect can capture a hole from the valence-band top, which frees 2.75 eV. The atoms then move, by 1.3 amu^½ Å in mass-weighted distance, and give 0.64 eV to phonons, so the emission peaks at 2.11 eV. Of that relaxation, 0.23 eV is the correction for the cell's size, mostly for the ions' polarisation beyond it. The motion and its forces are only those within the cell. By the forces that set off that motion, the phonons' mean energy is 79 meV, and so the Huang–Rhys factor is 8.0. That makes the band 0.53 eV wide at half its height in the cold, and 0.55 eV at 300 K. The two states' parabolas cross 1.8 eV up, which is the classical barrier to capture without light. Any error in HSE06's gap passes into these energies. Stiff modes rule the phonons' mean energy, so the Huang–Rhys factor is a lower bound. The hole is taken from its band's edge, though by this method it first traps itself in this crystal, by 0.45 eV, which would lower the zero-phonon line by as much. In our tests in GaN, this method's emission peaks were 0.15 to 0.9 eV too low.", "By this method an electron also traps itself in the perfect crystal, by 0.26 eV, so no more than the rest of its depth binds it to the defect.", "With the Fermi level less than 0.89 eV above the valence-band top its energy is below zero, so it would form until it had pushed the Fermi level back."]}, "run_times": {"this_property": ["Our DFT code, r²SCAN single point, 4 runs: from 19 s (30 atoms, 36 k-points) to 3.6 min (90 atoms, 1 k-point, charged cell) on 4 vCPUs (Intel Xeon), summing to 5.5 min.", "Our DFT code, HSE06 single point with band energies (30 atoms, 36 k-points, bands at 2 k-points): 6.9 min on 16 vCPUs (Intel Xeon).", "Our DFT code, r²SCAN single point with band energies (30 atoms, 60 k-points, bands at 4 k-points): 11 s on 16 vCPUs (Intel Xeon).", "Our DFT code, r²SCAN single point with band energies (30 atoms, 60 k-points, bands at 13 k-points): 1.8 min on 4 vCPUs (Intel Xeon).", "Our DFT code, r²SCAN DFPT Γ-point phonons, permittivity and Born charges with their ground state (30 atoms, 60 k-points, 80-point k-mesh for the field's response in a reduced basis): 2.3 h on 16 vCPUs (AMD EPYC).", "pydefect, finite-size charge corrections, 18 runs: 2 to 5 s each on 4 vCPUs, summing to 43 s.", "Its runs, timed or not, include those on the perfect crystal, and any on an element, but not those behind its hull of competing phases."]}}